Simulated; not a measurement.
{"formula": "Y3C2Bi", "space_group": "P6_3/mmc", "property": "plasma frequency and Fermi velocity", "method": {"name": "r²SCAN", "program": "The DFT code and BoltzTraP2 26.3.1", "known_error": "In our tests on 28 metals, its plasma frequencies missed the measured ones by 13% in the median and were mostly too high, most of all in the magnets Fe and FeSn, at 1.7 and 2.6 times the measured."}, "notes": ["BoltzTraP2 interpolated the bands from 8109 irreducible k-points. The sums over the Fermi surface are at 300 K, without spin–orbit coupling. The plasma frequency is Drude's, unscreened. All electrons are taken to have one mean free path λ, which isn't calculated. Correlations that make electrons heavier are left out."], "caution": "Some of these results are doubtful; see the notes after them.", "values": {"plasma_frequency_eV": 3.99, "rms_fermi_velocity_1e5_m_per_s": 4.32, "resistivity_times_mean_free_path_1e-16_ohm_m2": 21.6, "lowest_plasma_frequency_eV": 0.69, "highest_plasma_frequency_eV": 4.86, "resistivity_times_mean_free_path_along_best_axis_1e-16_ohm_m2": 15.1, "resistivity_times_mean_free_path_along_worst_axis_1e-16_ohm_m2": 167}, "structure": {"cell": {"a": 3.632, "c": 22.126}, "sites": [["Y", "2a", 0, 0, 0], ["Y", "4f", "1/3", "2/3", 0.1245], ["C", "4f", "1/3", "2/3", 0.5715], ["Bi", "2b", 0, 0, 0.25]], "relaxed_in": "r²SCAN", "starting_structure": "a calculated one from the Open Quantum Materials Database"}, "ground_state": {"method": "r²SCAN", "program": "dft", "energy_above_hull_meV_per_atom": 100, "magnetic_order": "none"}, "notes_on_the_results": {"notes": ["The plasma frequency is 4.86 eV in the ab plane and 0.69 along c, with a root mean square of 3.99. On their own k-mesh, these sums have 0.69 states per eV and atom at the Fermi level.", "The resistivity times λ is 15.1 × 10⁻¹⁶ Ω m² in the ab plane and 167 along c, with a harmonic mean of 21.6.", "These figures aren't quite converged: between the two densest k-meshes that were used, the lowest, the middle and the highest plasma frequency differ by 0.06, 0.06 and 0.06 eV, and their root mean square by 1%."]}, "run_times": {"this_property": ["r²SCAN single point with band energies (12 atoms, 242 k-points, bands at 42 k-points): 29 s on 4 vCPUs (Intel Xeon).", "r²SCAN single point with band energies, 16 runs (12 atoms, 242 k-points): from 7 s (bands at 74 k-points) to 85 s (bands at 2,028 k-points) on 16 vCPUs, summing to 9.2 min.", "BoltzTraP2, band interpolation and Boltzmann transport, 5 runs (12 atoms): from 10 s (9 bands, 74 irreducible k-points) to 23 s (9 bands, 1,170 irreducible k-points) on 4 vCPUs (AMD EPYC), summing to 70 s.", "BoltzTraP2, band interpolation and Boltzmann transport, 2 runs (12 atoms, 9 bands): 63 s (3,192 irreducible k-points) and 7.3 min (8,109 irreducible k-points) on 32 vCPUs.", "Together these used 7.0 vCPU-hours."]}}